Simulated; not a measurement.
{"material": "amorphous Ta₀.₇La₀.₃O₁.₆N₀.₄ on 4H-SiC", "family": "amorphous insulators on GaN and silicon carbide", "design": {"channel": "4H-SiC", "host": "Ta", "guest": "La", "share": 0.3, "nitrogen": 0.2}, "what": "one periodic stack of amorphous Ta₀.₇La₀.₃O₁.₆N₀.₄ and 4H-SiC(0001), with two interfaces", "formula": "La9Ta21C120H24N14O57Si120", "method": "Quenched from the melt with the learned potential PET-MAD, and partly relaxed in r²SCAN with the channel's inner planes held. The barriers use this stack's line-up, HSE06 edges for the channel, and dielectric-dependent PBE0 edges for the vibrating glass. The channel is two mirrored halves, whose backs are capped with hydrogen and face each other across a gap.", "check_against_measurements": {"summary": "Barriers for holes were compared with 18 photoemission values from three groups, mostly of simple oxides on GaN. A change of insulator within one group's values was 0.63 eV off, against 1.03 eV for predicting no change, but among the metal oxides alone it was hardly better than predicting no change. Barriers for electrons failed the same check (1.6 eV off, no better than no change), and oxynitrides, the interface's own dipole and the other properties are unchecked.", "properties": {"barrier for holes": {"bar": "missed, with an error in a change of 0.63 eV, where 0.5 was allowed and predicting no change gives 1.03", "least_change_taken_as_resolved": "0.65 eV"}}, "failed": {"barrier for electrons": "an error in a change of 1.63 eV, against a bar of 0.50 and 1.60 for predicting no change"}}, "known_limit": "Against 12 measured cases on GaN and SiC, ten of this method's conduction edges were within about 0.8 eV, as often high as low. MgO's was about 3 eV too low, and that of an oxide of Al and Ti 1.5 eV too high. So a change in the barrier for electrons between insulators was no better than predicting none.", "caveats": ["By our own rule, a cell is partly crystallised if its cations' strongest Bragg peak is over half a perfect crystal's. Glassy ones have 0.15 to 0.4 of it, and some lie between.", "The hybrid's gaps of these glasses can miss those of real films by about 2 eV either way. Silica's is 9.9 eV against a measured 8.9 (Afanas'ev and Stesmans, 2000), and MgO's barriers on GaN are 2.3 eV for holes and 0.1 for electrons, against a measured 1.2 and 2.8 (Supardan and colleagues, 2019)."], "quench_ps": 13.8, "partly_crystallised": false, "strongest_bragg_peak_of_the_cations": 0.385, "barriers_ev": {"electrons": 0.377, "holes": 0.736}, "r2scan_gap_at_one_k_point_ev": 1.008, "largest_force_left_ev_angstrom": 0.037, "structure_from_learned_potential": {"lattice_angstrom": [[9.228, 5.328, 0.0], [-9.228, 5.328, 0.0], [0.0, 0.0, 45.275]], "sites_fractional": [["Si", 0.0001, 0.5014, 0.6044], ["Si", 0.1656, 0.8345, 0.6051], ["Si", 0.9996, 0.0006, 0.6044], ["Si", 0.1652, 0.3335, 0.6059], ["Si", 0.3321, 0.67, 0.6044], ["Si", 0.3305, 0.1655, 0.6061], ["Si", 0.5004, 0.502, 0.5981], ["Si", 0.6658, 0.8413, 0.6067], ["Si", 0.5002, 0.0034, 0.605], ["Si", 0.6726, 0.3375, 0.6044], ["Si", 0.8402, 0.6701, 0.6058], ["Si", 0.8328, 0.1698, 0.6058], ["C", 0.1658, 0.6681, 0.591], ["C", 0.3326, 0.0008, 0.5916], ["C", 0.1673, 0.1691, 0.5914], ["C", 0.3332, 0.5019, 0.5914], ["C", 0.4993, 0.8353, 0.5915], ["C", 0.5012, 0.3343, 0.5923], ["C", 0.6694, 0.6715, 0.594], ["C", 0.8321, 0.0027, 0.5917], ["C", 0.667, 0.1688, 0.5911], ["C", 0.8352, 0.5036, 0.5906], ["C", 0.0008, 0.8347, 0.5907], ["C", 0.9994, 0.3343, 0.5914], ["Si", 0.1663, 0.6672, 0.5494], ["Si", 0.3326, 0.9996, 0.5498], ["Si", 0.1664, 0.1668, 0.5499], ["Si", 0.3326, 0.5, 0.5489], ["Si", 0.5, 0.8342, 0.5497], ["Si", 0.4999, 0.3327, 0.5492], ["Si", 0.6679, 0.6685, 0.5496], ["Si", 0.8329, 0.001, 0.5499], ["Si", 0.6671, 0.1669, 0.5495], ["Si", 0.8343, 0.5008, 0.5493], ["Si", 0.0006, 0.8334, 0.5494], ["Si", 0.9994, 0.3328, 0.5497], ["C", 0.1667, 0.5, 0.5359], ["C", 0.3333, 0.8333, 0.5359], ["C", 0.1667, 1.0, 0.5359], ["C", 0.3333, 0.3333, 0.5359], ["C", 0.5, 0.6667, 0.5359], ["C", 0.5, 0.1667, 0.5359], ["C", 0.6667, 0.5, 0.5359], ["C", 0.8333, 0.8333, 0.5359], ["C", 0.6667, 1.0, 0.5359], ["C", 0.8333, 0.3333, 0.5359], ["C", 0.0, 0.6667, 0.5359], ["C", 0.0, 0.1667, 0.5359], ["Si", 0.1667, 0.5, 0.4941], ["Si", 0.3333, 0.8333, 0.4941], ["Si", 0.1667, 1.0, 0.4941], ["Si", 0.3333, 0.3333, 0.4941], ["Si", 0.5, 0.6667, 0.4941], ["Si", 0.5, 0.1667, 0.4941], ["Si", 0.6667, 0.5, 0.4941], ["Si", 0.8333, 0.8333, 0.4941], ["Si", 0.6667, 1.0, 0.4941], ["Si", 0.8333, 0.3333, 0.4941], ["Si", 0.0, 0.6667, 0.4941], ["Si", 0.0, 0.1667, 0.4941], ["C", 0.1667, 0.6667, 0.4801], ["C", 0.3333, 0.0, 0.4801], ["C", 0.1667, 0.1667, 0.4801], ["C", 0.3333, 0.5, 0.4801], ["C", 0.5, 0.8333, 0.4801], ["C", 0.5, 0.3333, 0.4801], ["C", 0.6667, 0.6667, 0.4801], ["C", 0.8333, 0.0, 0.4801], ["C", 0.6667, 0.1667, 0.4801], ["C", 0.8333, 0.5, 0.4801], ["C", 0.0, 0.8333, 0.4801], ["C", 0.0, 0.3333, 0.4801], ["Si", 0.1667, 0.6667, 0.4384], ["Si", 0.3333, 0.0, 0.4384], ["Si", 0.1667, 0.1667, 0.4384], ["Si", 0.3333, 0.5, 0.4384], ["Si", 0.5, 0.8333, 0.4384], ["Si", 0.5, 0.3333, 0.4384], ["Si", 0.6667, 0.6667, 0.4384], ["Si", 0.8333, 0.0, 0.4384], ["Si", 0.6667, 0.1667, 0.4384], ["Si", 0.8333, 0.5, 0.4384], ["Si", 0.0, 0.8333, 0.4384], ["Si", 0.0, 0.3333, 0.4384], ["C", 1.0, 0.5, 0.4247], ["C", 0.1667, 0.8333, 0.4247], ["C", 0.0, 0.0, 0.4247], ["C", 0.1667, 0.3333, 0.4247], ["C", 0.3333, 0.6667, 0.4247], ["C", 0.3333, 0.1667, 0.4247], ["C", 0.5, 0.5, 0.4247], ["C", 0.6667, 0.8333, 0.4247], ["C", 0.5, 1.0, 0.4247], ["C", 0.6667, 0.3333, 0.4247], ["C", 0.8333, 0.6667, 0.4247], ["C", 0.8333, 0.1667, 0.4247], ["Si", 1.0, 0.5, 0.3828], ["Si", 0.1667, 0.8333, 0.3828], ["Si", 0.0, 0.0, 0.3828], ["Si", 0.1667, 0.3333, 0.3828], ["Si", 0.3333, 0.6667, 0.3828], ["Si", 0.3333, 0.1667, 0.3828], ["Si", 0.5, 0.5, 0.3828], ["Si", 0.6667, 0.8333, 0.3828], ["Si", 0.5, 1.0, 0.3828], ["Si", 0.6667, 0.3333, 0.3828], ["Si", 0.8333, 0.6667, 0.3828], ["Si", 0.8333, 0.1667, 0.3828], ["C", 0.1667, 0.6667, 0.3689], ["C", 0.3333, 0.0, 0.3689], ["C", 0.1667, 0.1667, 0.3689], ["C", 0.3333, 0.5, 0.3689], ["C", 0.5, 0.8333, 0.3689], ["C", 0.5, 0.3333, 0.3689], ["C", 0.6667, 0.6667, 0.3689], ["C", 0.8333, 0.0, 0.3689], ["C", 0.6667, 0.1667, 0.3689], ["C", 0.8333, 0.5, 0.3689], ["C", 0.0, 0.8333, 0.3689], ["C", 0.0, 0.3333, 0.3689], ["H", 0.1667, 0.6667, 0.3453], ["H", 0.3333, 0.0, 0.3453], ["H", 0.1667, 0.1667, 0.3453], ["H", 0.3333, 0.5, 0.3453], ["H", 0.5, 0.8333, 0.3453], ["H", 0.5, 0.3333, 0.3453], ["H", 0.6667, 0.6667, 0.3453], ["H", 0.8333, 0.0, 0.3453], ["H", 0.6667, 0.1667, 0.3453], ["H", 0.8333, 0.5, 0.3453], ["H", 0.0, 0.8333, 0.3453], ["H", 0.0, 0.3333, 0.3453], ["Si", 0.9998, 0.5053, 0.9993], ["Si", 0.1686, 0.8338, 0.9975], ["Si", 0.0007, 0.0091, 0.9984], ["Si", 0.172, 0.3385, 0.0023], ["Si", 0.3345, 0.6681, 0.0006], ["Si", 0.3277, 0.1627, 0.0018], ["Si", 0.5001, 0.5011, 0.999], ["Si", 0.6648, 0.8346, 0.9994], ["Si", 0.4975, 0.0043, 0.9994], ["Si", 0.6698, 0.3358, 0.9978], ["Si", 0.8326, 0.6678, 0.9989], ["Si", 0.8327, 0.1709, 0.9999], ["C", 0.166, 0.668, 0.0135], ["C", 0.331, 0.9983, 0.0144], ["C", 0.1647, 0.1685, 0.0154], ["C", 0.3373, 0.5034, 0.0149], ["C", 0.5007, 0.8379, 0.0134], ["C", 0.5009, 0.3333, 0.0126], ["C", 0.6669, 0.6682, 0.0131], ["C", 0.8319, 0.0027, 0.013], ["C", 0.6668, 0.1698, 0.0132], ["C", 0.8328, 0.5023, 0.0135], ["C", 0.0003, 0.8377, 0.011], ["C", 0.0009, 0.3373, 0.0131], ["Si", 0.1663, 0.6671, 0.0553], ["Si", 0.3327, 0.999, 0.0556], ["Si", 0.166, 0.1664, 0.0563], ["Si", 0.3345, 0.5006, 0.056], ["Si", 0.5003, 0.8344, 0.0553], ["Si", 0.5008, 0.3336, 0.055], ["Si", 0.6667, 0.6667, 0.0552], ["Si", 0.833, 0.0004, 0.0552], ["Si", 0.6665, 0.1673, 0.0553], ["Si", 0.833, 0.5004, 0.0553], ["Si", 0.0003, 0.8343, 0.0544], ["Si", 1.0, 0.3343, 0.0555], ["C", 0.1667, 0.5, 0.0694], ["C", 0.3333, 0.8333, 0.0694], ["C", 0.1667, 1.0, 0.0694], ["C", 0.3333, 0.3333, 0.0694], ["C", 0.5, 0.6667, 0.0694], ["C", 0.5, 0.1667, 0.0694], ["C", 0.6667, 0.5, 0.0694], ["C", 0.8333, 0.8333, 0.0694], ["C", 0.6667, 1.0, 0.0694], ["C", 0.8333, 0.3333, 0.0694], ["C", 0.0, 0.6667, 0.0694], ["C", 0.0, 0.1667, 0.0694], ["Si", 0.1667, 0.5, 0.1112], ["Si", 0.3333, 0.8333, 0.1112], ["Si", 0.1667, 1.0, 0.1112], ["Si", 0.3333, 0.3333, 0.1112], ["Si", 0.5, 0.6667, 0.1112], ["Si", 0.5, 0.1667, 0.1112], ["Si", 0.6667, 0.5, 0.1112], ["Si", 0.8333, 0.8333, 0.1112], ["Si", 0.6667, 1.0, 0.1112], ["Si", 0.8333, 0.3333, 0.1112], ["Si", 0.0, 0.6667, 0.1112], ["Si", 0.0, 0.1667, 0.1112], ["C", 0.1667, 0.6667, 0.1252], ["C", 0.3333, 0.0, 0.1252], ["C", 0.1667, 0.1667, 0.1252], ["C", 0.3333, 0.5, 0.1252], ["C", 0.5, 0.8333, 0.1252], ["C", 0.5, 0.3333, 0.1252], ["C", 0.6667, 0.6667, 0.1252], ["C", 0.8333, 0.0, 0.1252], ["C", 0.6667, 0.1667, 0.1252], ["C", 0.8333, 0.5, 0.1252], ["C", 0.0, 0.8333, 0.1252], ["C", 0.0, 0.3333, 0.1252], ["Si", 0.1667, 0.6667, 0.1668], ["Si", 0.3333, 0.0, 0.1668], ["Si", 0.1667, 0.1667, 0.1668], ["Si", 0.3333, 0.5, 0.1668], ["Si", 0.5, 0.8333, 0.1668], ["Si", 0.5, 0.3333, 0.1668], ["Si", 0.6667, 0.6667, 0.1668], ["Si", 0.8333, 0.0, 0.1668], ["Si", 0.6667, 0.1667, 0.1668], ["Si", 0.8333, 0.5, 0.1668], ["Si", 0.0, 0.8333, 0.1668], ["Si", 0.0, 0.3333, 0.1668], ["C", 1.0, 0.5, 0.1806], ["C", 0.1667, 0.8333, 0.1806], ["C", 0.0, 0.0, 0.1806], ["C", 0.1667, 0.3333, 0.1806], ["C", 0.3333, 0.6667, 0.1806], ["C", 0.3333, 0.1667, 0.1806], ["C", 0.5, 0.5, 0.1806], ["C", 0.6667, 0.8333, 0.1806], ["C", 0.5, 1.0, 0.1806], ["C", 0.6667, 0.3333, 0.1806], ["C", 0.8333, 0.6667, 0.1806], ["C", 0.8333, 0.1667, 0.1806], ["Si", 1.0, 0.5, 0.2224], ["Si", 0.1667, 0.8333, 0.2224], ["Si", 0.0, 0.0, 0.2224], ["Si", 0.1667, 0.3333, 0.2224], ["Si", 0.3333, 0.6667, 0.2224], ["Si", 0.3333, 0.1667, 0.2224], ["Si", 0.5, 0.5, 0.2224], ["Si", 0.6667, 0.8333, 0.2224], ["Si", 0.5, 1.0, 0.2224], ["Si", 0.6667, 0.3333, 0.2224], ["Si", 0.8333, 0.6667, 0.2224], ["Si", 0.8333, 0.1667, 0.2224], ["C", 0.1667, 0.6667, 0.2364], ["C", 0.3333, 0.0, 0.2364], ["C", 0.1667, 0.1667, 0.2364], ["C", 0.3333, 0.5, 0.2364], ["C", 0.5, 0.8333, 0.2364], ["C", 0.5, 0.3333, 0.2364], ["C", 0.6667, 0.6667, 0.2364], ["C", 0.8333, 0.0, 0.2364], ["C", 0.6667, 0.1667, 0.2364], ["C", 0.8333, 0.5, 0.2364], ["C", 0.0, 0.8333, 0.2364], ["C", 0.0, 0.3333, 0.2364], ["H", 0.1667, 0.6667, 0.26], ["H", 0.3333, 0.0, 0.26], ["H", 0.1667, 0.1667, 0.26], ["H", 0.3333, 0.5, 0.26], ["H", 0.5, 0.8333, 0.26], ["H", 0.5, 0.3333, 0.26], ["H", 0.6667, 0.6667, 0.26], ["H", 0.8333, 0.0, 0.26], ["H", 0.6667, 0.1667, 0.26], ["H", 0.8333, 0.5, 0.26], ["H", 0.0, 0.8333, 0.26], ["H", 0.0, 0.3333, 0.26], ["N", 0.0452, 0.8581, 0.698], ["O", 0.5346, 0.1731, 0.865], ["La", 0.0124, 0.5179, 0.7407], ["Ta", 0.4064, 0.4883, 0.8325], ["O", 0.31, 0.0292, 0.7332], ["Ta", 0.433, 0.0855, 0.8294], ["O", 0.1833, 0.3386, 0.9662], ["O", 0.6719, 0.5266, 0.9136], ["N", 0.9844, 0.6144, 0.904], ["N", 0.8984, 0.0981, 0.9052], ["O", 0.9961, 0.3583, 0.6874], ["O", 0.1375, 0.6504, 0.689], ["O", 0.0701, 0.7591, 0.7631], ["O", 0.826, 0.1765, 0.6426], ["Ta", 0.8157, 0.3373, 0.6706], ["O", 0.989, 0.5166, 0.9625], ["O", 0.6586, 0.8588, 0.6425], ["N", 0.1604, 0.3466, 0.7444], ["O", 0.5072, 0.0076, 0.6411], ["O", 0.8382, 0.758, 0.7945], ["Ta", 0.1036, 0.3125, 0.88], ["La", 0.6364, 0.0995, 0.9236], ["O", 0.2315, 0.9822, 0.8219], ["Ta", 0.6286, 0.7429, 0.7934], ["Ta", 0.5708, 0.3493, 0.8872], ["O", 0.4322, 0.6669, 0.8121], ["N", 0.4452, 0.2255, 0.9164], ["O", 0.4571, 0.935, 0.8199], ["La", 0.0094, 0.9993, 0.8154], ["O", 0.8271, 0.2901, 0.7432], ["Ta", 0.8428, 0.5153, 0.9355], ["N", 0.3004, 0.1471, 0.9647], ["O", 0.2896, 0.7186, 0.754], ["O", 0.4953, 0.022, 0.9635], ["O", 0.6954, 0.3477, 0.64], ["Ta", 0.47, 0.83, 0.7374], ["Ta", 0.952, 0.9515, 0.8919], ["O", 0.4568, 0.4018, 0.8647], ["O", 0.9816, 0.6274, 0.8342], ["O", 0.7298, 0.4605, 0.8515], ["Ta", 0.0057, 0.703, 0.6717], ["O", 0.568, 0.0186, 0.7519], ["La", 0.2367, 0.6582, 0.9245], ["La", 0.2283, 0.7455, 0.8052], ["O", 0.4887, 0.4014, 0.7381], ["N", 0.4706, 0.8654, 0.6949], ["Ta", 0.1877, 0.5086, 0.6672], ["O", 0.0267, 0.0148, 0.755], ["Ta", 0.1113, 0.9158, 0.7389], ["O", 0.0662, 0.1428, 0.8593], ["O", 0.3818, 0.9235, 0.9107], ["O", 0.5193, 0.2179, 0.8001], ["Ta", 0.0076, 0.2036, 0.939], ["Ta", 0.3508, 0.3136, 0.941], ["Ta", 0.2799, 0.9936, 0.9338], ["O", 0.9988, 0.0438, 0.9628], ["Ta", 0.6348, 0.9783, 0.6724], ["N", 0.5956, 0.5514, 0.8131], ["La", 0.3443, 0.0298, 0.6787], ["N", 0.2829, 0.3371, 0.808], ["O", 0.8219, 0.6512, 0.9618], ["N", 0.4958, 0.4994, 0.9605], ["O", 0.7896, 0.0178, 0.6983], ["O", 0.9666, 0.3661, 0.8593], ["O", 0.1581, 0.8268, 0.6418], ["N", 0.1678, 0.3539, 0.643], ["O", 0.8028, 0.8073, 0.9134], ["O", 0.0985, 0.5042, 0.7903], ["La", 0.5967, 0.2622, 0.7531], ["O", 0.66, 0.8237, 0.963], ["O", 0.1274, 0.9697, 0.907], ["O", 0.4871, 0.6748, 0.9107], ["O", 0.7415, 0.9344, 0.8028], ["O", 0.9699, 0.1883, 0.795], ["O", 0.9987, 0.5026, 0.6411], ["O", 0.0448, 0.3848, 0.9161], ["O", 0.2598, 0.2141, 0.6978], ["O", 0.6533, 0.1758, 0.6873], ["O", 0.3365, 0.6615, 0.9654], ["O", 0.9015, 0.8573, 0.8561], ["Ta", 0.139, 0.3539, 0.7862], ["Ta", 0.7899, 0.5773, 0.8118], ["N", 0.5961, 0.764, 0.7527], ["O", 0.8612, 0.6749, 0.6415], ["N", 0.1821, 0.8374, 0.9596], ["Ta", 0.3232, 0.3766, 0.7209], ["La", 0.0236, 0.131, 0.6773], ["La", 0.8175, 0.0721, 0.7539], ["O", 0.3308, 0.5213, 0.6948], ["O", 0.8526, 0.5112, 0.6903], ["O", 0.793, 0.4792, 0.7793], ["N", 0.2021, 0.2731, 0.9125], ["Ta", 0.6218, 0.6742, 0.934], ["O", 0.2557, 0.4804, 0.8617], ["O", 0.8408, 0.1826, 0.9628], ["O", 0.6945, 0.3442, 0.9612], ["Ta", 0.9112, 0.4996, 0.8691], ["O", 0.3153, 0.6579, 0.6402], ["O", 0.7595, 0.3527, 0.9021], ["O", 0.3353, 0.1624, 0.6414], ["O", 0.9958, 0.9946, 0.6396]]}, "structure_after_r2scan": {"lattice_angstrom": [[9.228, 5.328, 0.0], [-9.228, 5.328, 0.0], [0.0, 0.0, 45.275]], "sites_fractional": [["Si", 0.9997, 0.4986, 0.6047], ["Si", 0.165, 0.8315, 0.6056], ["Si", 0.9994, 0.9978, 0.6049], ["Si", 0.1649, 0.3306, 0.6062], ["Si", 0.3323, 0.6673, 0.6048], ["Si", 0.3304, 0.1634, 0.6068], ["Si", 0.4998, 0.4997, 0.5986], ["Si", 0.6656, 0.838, 0.6069], ["Si", 0.5002, 0.0005, 0.6056], ["Si", 0.6719, 0.335, 0.6049], ["Si", 0.8392, 0.6672, 0.6062], ["Si", 0.8329, 0.1672, 0.6057], ["C", 0.1658, 0.6658, 0.5913], ["C", 0.3326, 0.9984, 0.5921], ["C", 0.1671, 0.1665, 0.5916], ["C", 0.3329, 0.4997, 0.5913], ["C", 0.4991, 0.833, 0.5917], ["C", 0.501, 0.3323, 0.5925], ["C", 0.6691, 0.6691, 0.5938], ["C", 0.8322, 0.0002, 0.5918], ["C", 0.6664, 0.1665, 0.5913], ["C", 0.8347, 0.5011, 0.5908], ["C", 0.0004, 0.8323, 0.5909], ["C", 0.9994, 0.3323, 0.5914], ["Si", 0.1663, 0.6669, 0.5497], ["Si", 0.3325, 0.9991, 0.5502], ["Si", 0.1663, 0.1663, 0.5501], ["Si", 0.3325, 0.4996, 0.549], ["Si", 0.4999, 0.8338, 0.55], ["Si", 0.4998, 0.3323, 0.5494], ["Si", 0.6678, 0.6679, 0.5496], ["Si", 0.8328, 0.0006, 0.5501], ["Si", 0.667, 0.1665, 0.5498], ["Si", 0.8343, 0.5004, 0.5496], ["Si", 0.0006, 0.8329, 0.5497], ["Si", 0.9993, 0.3324, 0.5499], ["C", 0.1667, 0.5, 0.5359], ["C", 0.3333, 0.8333, 0.5359], ["C", 0.1667, 1.0, 0.5359], ["C", 0.3333, 0.3333, 0.5359], ["C", 0.5, 0.6667, 0.5359], ["C", 0.5, 0.1667, 0.5359], ["C", 0.6667, 0.5, 0.5359], ["C", 0.8333, 0.8333, 0.5359], ["C", 0.6667, 1.0, 0.5359], ["C", 0.8333, 0.3333, 0.5359], ["C", 0.0, 0.6667, 0.5359], ["C", 0.0, 0.1667, 0.5359], ["Si", 0.1667, 0.5, 0.4941], ["Si", 0.3333, 0.8333, 0.4941], ["Si", 0.1667, 1.0, 0.4941], ["Si", 0.3333, 0.3333, 0.4941], ["Si", 0.5, 0.6667, 0.4941], ["Si", 0.5, 0.1667, 0.4941], ["Si", 0.6667, 0.5, 0.4941], ["Si", 0.8333, 0.8333, 0.4941], ["Si", 0.6667, 1.0, 0.4941], ["Si", 0.8333, 0.3333, 0.4941], ["Si", 0.0, 0.6667, 0.4941], ["Si", 0.0, 0.1667, 0.4941], ["C", 0.1667, 0.6667, 0.4801], ["C", 0.3333, 0.0, 0.4801], ["C", 0.1667, 0.1667, 0.4801], ["C", 0.3333, 0.5, 0.4801], ["C", 0.5, 0.8333, 0.4801], ["C", 0.5, 0.3333, 0.4801], ["C", 0.6667, 0.6667, 0.4801], ["C", 0.8333, 0.0, 0.4801], ["C", 0.6667, 0.1667, 0.4801], ["C", 0.8333, 0.5, 0.4801], ["C", 0.0, 0.8333, 0.4801], ["C", 0.0, 0.3333, 0.4801], ["Si", 0.1667, 0.6667, 0.4384], ["Si", 0.3333, 0.0, 0.4384], ["Si", 0.1667, 0.1667, 0.4384], ["Si", 0.3333, 0.5, 0.4384], ["Si", 0.5, 0.8333, 0.4384], ["Si", 0.5, 0.3333, 0.4384], ["Si", 0.6667, 0.6667, 0.4384], ["Si", 0.8333, 0.0, 0.4384], ["Si", 0.6667, 0.1667, 0.4384], ["Si", 0.8333, 0.5, 0.4384], ["Si", 0.0, 0.8333, 0.4384], ["Si", 0.0, 0.3333, 0.4384], ["C", 1.0, 0.5, 0.4247], ["C", 0.1667, 0.8333, 0.4247], ["C", 0.0, 0.0, 0.4247], ["C", 0.1667, 0.3333, 0.4247], ["C", 0.3333, 0.6667, 0.4247], ["C", 0.3333, 0.1667, 0.4247], ["C", 0.5, 0.5, 0.4247], ["C", 0.6667, 0.8333, 0.4247], ["C", 0.5, 1.0, 0.4247], ["C", 0.6667, 0.3333, 0.4247], ["C", 0.8333, 0.6667, 0.4247], ["C", 0.8333, 0.1667, 0.4247], ["Si", 1.0, 0.5, 0.3828], ["Si", 0.1667, 0.8333, 0.3828], ["Si", 0.0, 0.0, 0.3828], ["Si", 0.1667, 0.3333, 0.3828], ["Si", 0.3333, 0.6667, 0.3828], ["Si", 0.3333, 0.1667, 0.3828], ["Si", 0.5, 0.5, 0.3828], ["Si", 0.6667, 0.8333, 0.3828], ["Si", 0.5, 1.0, 0.3828], ["Si", 0.6667, 0.3333, 0.3828], ["Si", 0.8333, 0.6667, 0.3828], ["Si", 0.8333, 0.1667, 0.3828], ["C", 0.1667, 0.6667, 0.3689], ["C", 0.3333, 0.0, 0.3689], ["C", 0.1667, 0.1667, 0.3689], ["C", 0.3333, 0.5, 0.3689], ["C", 0.5, 0.8333, 0.3689], ["C", 0.5, 0.3333, 0.3689], ["C", 0.6667, 0.6667, 0.3689], ["C", 0.8333, 0.0, 0.3689], ["C", 0.6667, 0.1667, 0.3689], ["C", 0.8333, 0.5, 0.3689], ["C", 0.0, 0.8333, 0.3689], ["C", 0.0, 0.3333, 0.3689], ["H", 0.1667, 0.6667, 0.3453], ["H", 0.3333, 0.0, 0.3453], ["H", 0.1667, 0.1667, 0.3453], ["H", 0.3333, 0.5, 0.3453], ["H", 0.5, 0.8333, 0.3453], ["H", 0.5, 0.3333, 0.3453], ["H", 0.6667, 0.6667, 0.3453], ["H", 0.8333, 0.0, 0.3453], ["H", 0.6667, 0.1667, 0.3453], ["H", 0.8333, 0.5, 0.3453], ["H", 0.0, 0.8333, 0.3453], ["H", 0.0, 0.3333, 0.3453], ["Si", 0.9995, 0.5027, 0.9998], ["Si", 0.1685, 0.8311, 0.9983], ["Si", 0.0002, 0.0056, 0.9992], ["Si", 0.1718, 0.3353, 0.0023], ["Si", 0.3336, 0.6655, 0.001], ["Si", 0.3269, 0.1598, 0.0024], ["Si", 0.4993, 0.4981, 0.9993], ["Si", 0.664, 0.831, 0.9995], ["Si", 0.4977, 0.0023, 0.9996], ["Si", 0.6695, 0.3336, 0.9986], ["Si", 0.8319, 0.6648, 0.9991], ["Si", 0.832, 0.1673, 0.0001], ["C", 0.1657, 0.6654, 0.014], ["C", 0.3315, 0.9963, 0.0148], ["C", 0.1643, 0.1662, 0.0157], ["C", 0.3362, 0.5008, 0.015], ["C", 0.5004, 0.8356, 0.0134], ["C", 0.5, 0.3308, 0.013], ["C", 0.6666, 0.6657, 0.0133], ["C", 0.8307, 0.9994, 0.0132], ["C", 0.6669, 0.1674, 0.0134], ["C", 0.8329, 0.5006, 0.0139], ["C", 0.9997, 0.8347, 0.0114], ["C", 0.0006, 0.3347, 0.013], ["Si", 0.1662, 0.6665, 0.0554], ["Si", 0.3329, 0.9987, 0.0558], ["Si", 0.1659, 0.1662, 0.0563], ["Si", 0.3342, 0.5001, 0.056], ["Si", 0.5002, 0.8342, 0.0552], ["Si", 0.5005, 0.3331, 0.0551], ["Si", 0.6665, 0.6662, 0.0552], ["Si", 0.8326, 0.9997, 0.0552], ["Si", 0.6665, 0.1667, 0.0553], ["Si", 0.8331, 0.5001, 0.0554], ["Si", 0.0, 0.8337, 0.0545], ["Si", 0.0, 0.3339, 0.0554], ["C", 0.1667, 0.5, 0.0694], ["C", 0.3333, 0.8333, 0.0694], ["C", 0.1667, 1.0, 0.0694], ["C", 0.3333, 0.3333, 0.0694], ["C", 0.5, 0.6667, 0.0694], ["C", 0.5, 0.1667, 0.0694], ["C", 0.6667, 0.5, 0.0694], ["C", 0.8333, 0.8333, 0.0694], ["C", 0.6667, 1.0, 0.0694], ["C", 0.8333, 0.3333, 0.0694], ["C", 0.0, 0.6667, 0.0694], ["C", 0.0, 0.1667, 0.0694], ["Si", 0.1667, 0.5, 0.1112], ["Si", 0.3333, 0.8333, 0.1112], ["Si", 0.1667, 1.0, 0.1112], ["Si", 0.3333, 0.3333, 0.1112], ["Si", 0.5, 0.6667, 0.1112], ["Si", 0.5, 0.1667, 0.1112], ["Si", 0.6667, 0.5, 0.1112], ["Si", 0.8333, 0.8333, 0.1112], ["Si", 0.6667, 1.0, 0.1112], ["Si", 0.8333, 0.3333, 0.1112], ["Si", 0.0, 0.6667, 0.1112], ["Si", 0.0, 0.1667, 0.1112], ["C", 0.1667, 0.6667, 0.1252], ["C", 0.3333, 0.0, 0.1252], ["C", 0.1667, 0.1667, 0.1252], ["C", 0.3333, 0.5, 0.1252], ["C", 0.5, 0.8333, 0.1252], ["C", 0.5, 0.3333, 0.1252], ["C", 0.6667, 0.6667, 0.1252], ["C", 0.8333, 0.0, 0.1252], ["C", 0.6667, 0.1667, 0.1252], ["C", 0.8333, 0.5, 0.1252], ["C", 0.0, 0.8333, 0.1252], ["C", 0.0, 0.3333, 0.1252], ["Si", 0.1667, 0.6667, 0.1668], ["Si", 0.3333, 0.0, 0.1668], ["Si", 0.1667, 0.1667, 0.1668], ["Si", 0.3333, 0.5, 0.1668], ["Si", 0.5, 0.8333, 0.1668], ["Si", 0.5, 0.3333, 0.1668], ["Si", 0.6667, 0.6667, 0.1668], ["Si", 0.8333, 0.0, 0.1668], ["Si", 0.6667, 0.1667, 0.1668], ["Si", 0.8333, 0.5, 0.1668], ["Si", 0.0, 0.8333, 0.1668], ["Si", 0.0, 0.3333, 0.1668], ["C", 1.0, 0.5, 0.1806], ["C", 0.1667, 0.8333, 0.1806], ["C", 0.0, 0.0, 0.1806], ["C", 0.1667, 0.3333, 0.1806], ["C", 0.3333, 0.6667, 0.1806], ["C", 0.3333, 0.1667, 0.1806], ["C", 0.5, 0.5, 0.1806], ["C", 0.6667, 0.8333, 0.1806], ["C", 0.5, 1.0, 0.1806], ["C", 0.6667, 0.3333, 0.1806], ["C", 0.8333, 0.6667, 0.1806], ["C", 0.8333, 0.1667, 0.1806], ["Si", 1.0, 0.5, 0.2224], ["Si", 0.1667, 0.8333, 0.2224], ["Si", 0.0, 0.0, 0.2224], ["Si", 0.1667, 0.3333, 0.2224], ["Si", 0.3333, 0.6667, 0.2224], ["Si", 0.3333, 0.1667, 0.2224], ["Si", 0.5, 0.5, 0.2224], ["Si", 0.6667, 0.8333, 0.2224], ["Si", 0.5, 1.0, 0.2224], ["Si", 0.6667, 0.3333, 0.2224], ["Si", 0.8333, 0.6667, 0.2224], ["Si", 0.8333, 0.1667, 0.2224], ["C", 0.1667, 0.6667, 0.2364], ["C", 0.3333, 0.0, 0.2364], ["C", 0.1667, 0.1667, 0.2364], ["C", 0.3333, 0.5, 0.2364], ["C", 0.5, 0.8333, 0.2364], ["C", 0.5, 0.3333, 0.2364], ["C", 0.6667, 0.6667, 0.2364], ["C", 0.8333, 0.0, 0.2364], ["C", 0.6667, 0.1667, 0.2364], ["C", 0.8333, 0.5, 0.2364], ["C", 0.0, 0.8333, 0.2364], ["C", 0.0, 0.3333, 0.2364], ["H", 0.1667, 0.6667, 0.26], ["H", 0.3333, 0.0, 0.26], ["H", 0.1667, 0.1667, 0.26], ["H", 0.3333, 0.5, 0.26], ["H", 0.5, 0.8333, 0.26], ["H", 0.5, 0.3333, 0.26], ["H", 0.6667, 0.6667, 0.26], ["H", 0.8333, 0.0, 0.26], ["H", 0.6667, 0.1667, 0.26], ["H", 0.8333, 0.5, 0.26], ["H", 0.0, 0.8333, 0.26], ["H", 0.0, 0.3333, 0.26], ["N", 0.0413, 0.8413, 0.6986], ["O", 0.537, 0.1527, 0.8672], ["La", 0.0119, 0.4939, 0.7411], ["Ta", 0.4041, 0.4661, 0.8328], ["O", 0.3086, 0.0058, 0.7326], ["Ta", 0.4334, 0.0611, 0.8317], ["O", 0.1856, 0.332, 0.9661], ["O", 0.668, 0.5142, 0.9136], ["N", 0.9824, 0.6007, 0.9043], ["N", 0.9028, 0.0902, 0.9056], ["O", 0.9976, 0.3522, 0.6879], ["O", 0.139, 0.6423, 0.6887], ["O", 0.0725, 0.7373, 0.763], ["O", 0.828, 0.1728, 0.6426], ["Ta", 0.8155, 0.3287, 0.6704], ["O", 0.989, 0.5123, 0.963], ["O", 0.658, 0.8496, 0.6427], ["N", 0.1572, 0.3245, 0.745], ["O", 0.5068, 0.0014, 0.6417], ["O", 0.8366, 0.7336, 0.795], ["Ta", 0.1053, 0.2943, 0.8806], ["La", 0.6335, 0.0786, 0.9227], ["O", 0.2324, 0.9592, 0.8233], ["Ta", 0.6308, 0.7189, 0.7934], ["Ta", 0.5716, 0.3333, 0.8877], ["O", 0.435, 0.6448, 0.8121], ["N", 0.4472, 0.2129, 0.9174], ["O", 0.4536, 0.9064, 0.8243], ["La", 0.0099, 0.9755, 0.8166], ["O", 0.8269, 0.2651, 0.7447], ["Ta", 0.8399, 0.5064, 0.9362], ["N", 0.2989, 0.1394, 0.9652], ["O", 0.2922, 0.6944, 0.755], ["O", 0.4956, 0.0203, 0.9636], ["O", 0.6929, 0.3418, 0.6406], ["Ta", 0.4707, 0.8096, 0.7381], ["Ta", 0.9577, 0.9412, 0.8917], ["O", 0.4523, 0.3779, 0.8651], ["O", 0.982, 0.606, 0.8343], ["O", 0.7297, 0.4408, 0.8523], ["Ta", 0.0008, 0.69, 0.6718], ["O", 0.5627, 0.9928, 0.7548], ["La", 0.2338, 0.6456, 0.9249], ["La", 0.2291, 0.7228, 0.806], ["O", 0.4828, 0.3773, 0.7393], ["N", 0.4742, 0.8536, 0.6956], ["Ta", 0.1918, 0.5046, 0.6677], ["O", 0.0268, 0.9913, 0.7568], ["Ta", 0.1103, 0.8946, 0.7393], ["O", 0.0667, 0.1195, 0.8604], ["O", 0.3817, 0.9087, 0.9115], ["O", 0.5226, 0.1876, 0.8016], ["Ta", 0.0064, 0.196, 0.9397], ["Ta", 0.3556, 0.3048, 0.9414], ["Ta", 0.283, 0.9848, 0.9346], ["O", 0.9985, 0.0383, 0.9636], ["Ta", 0.6346, 0.9688, 0.6728], ["N", 0.5966, 0.5292, 0.8144], ["La", 0.3359, 0.0144, 0.6783], ["N", 0.2796, 0.3128, 0.8087], ["O", 0.8193, 0.6455, 0.9621], ["N", 0.4968, 0.4922, 0.9609], ["O", 0.7906, 0.0065, 0.6982], ["O", 0.9656, 0.3452, 0.8609], ["O", 0.1574, 0.8208, 0.6423], ["N", 0.1675, 0.348, 0.6433], ["O", 0.8055, 0.8013, 0.9143], ["O", 0.0962, 0.4797, 0.7912], ["La", 0.5964, 0.2388, 0.7545], ["O", 0.6585, 0.8166, 0.9632], ["O", 0.1285, 0.9543, 0.9077], ["O", 0.4888, 0.6676, 0.9112], ["O", 0.7385, 0.9082, 0.8041], ["O", 0.9679, 0.1627, 0.7961], ["O", 0.9979, 0.4969, 0.6414], ["O", 0.0512, 0.3763, 0.9165], ["O", 0.2527, 0.1931, 0.6991], ["O", 0.6571, 0.1682, 0.6881], ["O", 0.3351, 0.6576, 0.9658], ["O", 0.8999, 0.8353, 0.8572], ["Ta", 0.1355, 0.3287, 0.7869], ["Ta", 0.7899, 0.5535, 0.8123], ["N", 0.5993, 0.7455, 0.7525], ["O", 0.8571, 0.6685, 0.642], ["N", 0.1835, 0.8323, 0.9607], ["Ta", 0.3211, 0.3584, 0.7217], ["La", 0.0246, 0.1277, 0.6772], ["La", 0.8159, 0.0459, 0.7549], ["O", 0.3256, 0.5059, 0.6959], ["O", 0.851, 0.5006, 0.6909], ["O", 0.7907, 0.4541, 0.7796], ["N", 0.205, 0.26, 0.9129], ["Ta", 0.6249, 0.6671, 0.9342], ["O", 0.2571, 0.4636, 0.8617], ["O", 0.8387, 0.1755, 0.9629], ["O", 0.6941, 0.3423, 0.9623], ["Ta", 0.9114, 0.4806, 0.87], ["O", 0.3184, 0.6534, 0.6407], ["O", 0.7604, 0.3406, 0.9036], ["O", 0.3359, 0.1606, 0.642], ["O", 0.9953, 0.9891, 0.64]]}, "definitions": "The barrier for holes is the channel's valence edge less the insulator's, and that for electrons is the insulator's conduction edge less the channel's. By our own rule, the glass's valence edge passes over one filled level for every 20 anions, which in oxides usually puts it 0.2 to 0.7 eV under the highest, and with nitrogen can put it further. Its conduction edge passes over up to as many empty levels that are spread over fewer than ten atoms.", "run_times": ["r²SCAN and HSE06 on the channel's crystal (8 atoms): 8 s on 16 vCPUs (Intel Xeon).", "melt, quench and vibrations of the glass with PET-MAD, 6 runs (99 atoms): 1,516 to 1,708 s each on 4 vCPUs (AMD EPYC).", "r²SCAN relaxation of the glass in the DFT code, 6 runs (99 atoms): 224 to 492 s each on 16 vCPUs (AMD EPYC, Intel Xeon).", "levels of the glass in the DFT code, once with HSE06 and twice with dielectric-dependent PBE0, 6 runs (99 atoms): 242 to 679 s each on 16 vCPUs (AMD EPYC, Intel Xeon).", "melt and quench of the insulator on the channel with PET-MAD, 10 runs (269 atoms): 747 to 1,552 s each on 16 vCPUs (AMD EPYC, Intel Xeon).", "r²SCAN relaxation of the stack in the DFT code, 10 runs (365 atoms): 240 to 671 s each on 16 vCPUs (AMD EPYC, Intel Xeon)."]}